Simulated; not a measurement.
{"property": "how strain changes a hop's barrier", "host": "θ-Al2O3", "formula": "Al2O3", "defect": "N on a site of O paired with a vacancy of O", "symbol": "N_O–v_O", "method": "Plane-wave PAW DFT, in a supercell of 190 sites with one k-point away from Γ, Gaussian smearing of 0.01 eV and no symmetry, at 0 K and without vibrations, dispersion or spin–orbit coupling. The starts are the lowest form and the highest saddle of the lowest path for long-range travel that a search with elastic bands had found in r²SCAN, without strain and with an older build. That path keeps the vacancy within 4.3 Å of the guest. r²SCAN relaxed the atoms to 0.005 eV/Å without strain, and to 0.01 at each strain of the series. The saddle, to twice those forces, came from a minimum-mode search that tested its curvature and order once but not its ends, and was mostly followed by relaxations across that mode and our own Newton steps along it. HSE06, PBEsol and DD-r²SCAN each moved the atoms again, without strain. Each method has its own lattice and elastic constants, and its cutoff's middle is 570 eV in r²SCAN, 510 eV in HSE06, 510 eV in PBEsol and 570 eV in DD-r²SCAN. DD-r²SCAN is a dielectric-dependent global hybrid on r²SCAN, whose 33.2% of exact exchange is the inverse of r²SCAN's optical permittivity. Each relaxed cell was searched for lower electronic states. A strained one starts from the unstrained structure and magnetic order, so another form may come lower under strain. Dipoles come from the stress less the perfect supercell's, averaged over the defect's own symmetry. Charged formation energies have Kumagai and Oba's correction, with r²SCAN's static permittivity and its slope in the strain. Their dipoles take the band edge's own slope, in place of the program's estimated offset. A barrier is a plain difference of energies.", "known_error": "This kind missed its check against measurements. The main methods missed five measured migration volumes, all small, by 93% of their mean size on average. Only one was in a host with a gap, germanium, where r²SCAN has the right sign but over twice the size. No saddle's anisotropy was checked. A migration volume can depend on the supercell's size, mostly in oxides and Ge. In r²SCAN a larger supercell changed 13 of 77 migration volumes by over 10% and 0.5 Å³, with a median of 19% among those. Ten of them were among the 32 in oxides, and two among the five in Ge.", "definitions": "Strain and stress are positive in tension. The conventional cell's a lies along x and its b in the plane of x and y, and tensors are listed as xx, yy, zz, yz, xz and xy. The elastic dipole is minus the formation energy's slope in the strain, with the atoms' chemical potentials fixed. The relaxation volume is that energy's slope in the pressure, where 1 Å³ is 6.24 meV/GPa. It's the crystal's change of volume at a fixed number of sites. An atom's listed neighbours are only its nearest, and may leave out bonds that are over about a tenth longer. So these volumes and the series leave out the new site that a vacancy's atom may take elsewhere, which its formation volume and enthalpy would include. A charged defect's values depend on where its electrons go, and have the Fermi level tied to the valence band's top unless they name the conduction band. Where a strain splits either edge, dipoles and slopes take its mean. The barrier is the saddle's energy over the lowest form's, which needn't lie beside it, and leaves out the defect's formation. The migration dipole is the saddle's less the mean over the lowest form's orientations, and a positive migration volume means that pressure raises the barrier. Under biaxial strain the crystal is a film on the named plane with a free face, and under uniaxial stress a bar along the named direction with free sides, both by linear elasticity.", "notes": ["Another saddle on the path lay within 0.15 eV of this one, and could become the highest under strain.", "Another form lay within 0.15 eV of the lowest, and could fall below it under strain.", "This charge needn't be the stable one at a given Fermi level.", "Without strain, one such path runs only along one line, or any equivalent one, and the search found none as low that spreads further.", "PBEsol has no value for the saddle, since its spin was shared out differently.", "In r²SCAN the search for lower electronic states lowered the saddle by 0.24 eV, and the values are for that lower state."], "host_crystal": {"space_group": "C2/m", "a_b_c_Å": {"r²SCAN": [11.809, 2.91, 5.621], "HSE06": [11.802, 2.908, 5.615], "PBEsol": [11.814, 2.919, 5.635], "DD-r²SCAN": [11.706, 2.886, 5.578]}, "β_in_r²SCAN_degrees": 104.1, "volume_per_atom_Å3": {"r²SCAN": 9.37, "HSE06": 9.35, "PBEsol": 9.42, "DD-r²SCAN": 9.14}, "bulk_modulus_GPa": {"r²SCAN": 203, "HSE06": 203, "PBEsol": 190, "DD-r²SCAN": 219}, "elastic_constants_in_r²SCAN_GPa": {"C11": 298, "C12": 123, "C13": 147, "C15": -30, "C22": 428, "C23": 71, "C25": 16, "C33": 444, "C35": 17, "C44": 83, "C46": 23, "C55": 113, "C66": 133}, "band_gap_eV": {"r²SCAN": 5.57, "HSE06": 6.6, "PBEsol": 4.55, "DD-r²SCAN": 8.9}, "gap_under_pressure_meV_per_GPa": {"r²SCAN": 44.9, "HSE06": 45.4, "PBEsol": 44.9, "DD-r²SCAN": 45.2}}, "lowest_form": {"charge": -1, "net_spin_μB": 0, "structure_in_r²SCAN": {"point_group_within_0.1_Å": "1", "in_words": "One N has 4 Al at 1.79 to 1.92 Å, and lies on a site of O, which in the perfect crystal has 4 neighbours at a mean 1.93 Å. A site of O, which in the perfect crystal has 3 neighbours at a mean 1.79 Å, is empty, with 2 Al at 1.59 to 1.60 Å and 1 Al at 1.98 Å from its middle.", "nearest_atoms_Å": ["N 0.84 0.71 0.83", "Al -1.72 0.59 -1.09", "Al -1.73 -2.01 -1.10", "Al -0.45 0.73 2.07", "Al 1.10 -0.66 -0.44", "Al 2.61 0.75 1.51", "Al 0.98 2.13 -0.46"]}, "elastic_dipole_eV": {"r²SCAN": [5.1, -2.0, 2.2, -0.4, -0.6, -0.2], "HSE06": [5.1, -2.1, 2.1, -0.4, -0.7, -0.2], "PBEsol": [4.7, -1.7, 1.3, -0.4, -0.6, -0.2], "DD-r²SCAN": [5.2, -2.1, 2.5, -0.4, -0.7, -0.2]}, "relaxation_volume_Å3": {"r²SCAN": 1.7, "HSE06": 1.6, "PBEsol": 1.6, "DD-r²SCAN": 1.6}, "relaxation_volume_with_the_Fermi_level_at_the_conduction_band_Å3": {"r²SCAN": -5.5, "HSE06": -5.6, "PBEsol": -5.6, "DD-r²SCAN": -5.6}}, "saddle": {"charge": -1, "net_spin_μB": 0, "structure_in_r²SCAN": {"point_group_within_0.1_Å": "1", "in_words": "One N has 3 Al at 1.78 to 1.85 Å, and lies 0.28 Å from a site of O, which in the perfect crystal has 3 neighbours at a mean 1.83 Å. One O lies between the sites, with 2 Al at 1.77 to 1.80 Å and 1 Al at 2.07 Å. A site of O, which in the perfect crystal has 4 neighbours at a mean 1.93 Å, is empty, with 1 Al at 1.65 Å and 3 Al at 2.00 to 2.17 Å from its middle. A site of O, which in the perfect crystal has 3 neighbours at a mean 1.79 Å, is empty, with 2 Al at 1.63 to 1.74 Å and 1 Al at 2.04 Å from its middle. The largest moments, in μB, are -0.29 on Al, 0.20 on Al, 0.16 on Al and -0.14 on Al.", "nearest_atoms_Å": ["O -0.69 -0.30 0.39", "N 1.28 0.64 -1.25", "Al -1.94 0.51 -0.61", "Al -0.72 0.44 2.33", "Al -2.16 -2.27 -0.71", "Al 0.89 -0.82 -0.23", "Al 0.66 0.58 -2.92", "Al 0.75 2.10 -0.24", "Al 2.42 0.58 1.98"]}, "Bader_charges_and_volumes_in_r²SCAN": "N -2.41 e and 16.8 Å³; O -1.79 e and 13.8 Å³", "elastic_dipole_eV": {"r²SCAN": [3.4, 6.2, 6.0, -5.1, -3.3, 2.4], "HSE06": [2.9, 5.9, 6.0, -5.1, -3.6, 2.3], "DD-r²SCAN": [3.1, 5.2, 7.0, -5.2, -3.6, 2.1]}, "relaxation_volume_Å3": {"r²SCAN": 3.8, "HSE06": 3.6, "DD-r²SCAN": 3.4}, "relaxation_volume_with_the_Fermi_level_at_the_conduction_band_Å3": {"r²SCAN": -3.4, "HSE06": -3.7, "DD-r²SCAN": -3.9}}, "hop": {"largest_moves_between_its_ends": "O by (1.7, 1.5, 1.8) Å", "barrier_eV": {"r²SCAN": 4.49, "HSE06": 4.65, "DD-r²SCAN": 4.84}, "migration_dipole_eV": {"r²SCAN": [-1.7, 8.3, 3.9, -5.1, -2.8, 2.4], "HSE06": [-2.2, 8.0, 4.0, -5.1, -2.9, 2.3], "DD-r²SCAN": [-2.1, 7.3, 4.5, -5.2, -2.9, 2.1]}, "migration_volume_Å3": {"r²SCAN": 2.2, "HSE06": 1.9, "DD-r²SCAN": 1.8}, "slopes_of_the_barrier": {"meV_per_%_of_biaxial_strain": {"(0 0 1)": {"r²SCAN": -41, "HSE06": -33, "DD-r²SCAN": -23}}, "meV_per_%_of_strain_under_uniaxial_stress": {"[1 0 0]": {"r²SCAN": 59, "HSE06": 64, "DD-r²SCAN": 64}}}, "classical_rates_with_an_assumed_prefactor_of_1e13_per_s": {"at_400_°C": {"log10_of_hops_per_s": {"r²SCAN": -20.6, "HSE06": -21.8, "DD-r²SCAN": -23.2}, "factor_at_1_GPa_of_pressure": {"r²SCAN": 0.79, "HSE06": 0.81, "DD-r²SCAN": 0.83}, "range_of_the_methods_in_decades": 2.6}}}, "agreement_of_the_methods": "Each of the defect's volumes and slopes has 3 to 4 methods. Of the 7 that aren't close to zero, they agree on every sign, and their range is a median 11% of the largest size.", "series_in_r²SCAN": {"hydrostatic_pressure": {"volume_change_%": [-1.5, 0.0, 1.5], "pressure_GPa": [3.14, 0.0, -2.97], "lowest_form": {"mean_distance_from_N_to_its_4_nearest_Al_Å": [1.867, 1.876, 1.884], "mean_distance_from_an_empty_site_of_O_to_its_neighbours_Å": [1.705, 1.724, 1.744]}, "saddle": {"mean_distance_from_N_to_its_3_nearest_Al_Å": [1.817, 1.817, 1.818], "mean_distance_from_an_empty_site_of_O_to_its_neighbours_less_any_that_has_left_its_site_Å": [1.871, 1.887, 1.902]}, "barrier_eV": [4.528, 4.489, 4.445]}, "biaxial_strain_on_(0 0 1)": {"strain_%": [-2.0, -1.0, 0.0, 1.0, 2.0], "stress_GPa": [-8.51, -4.3, 0.0, 4.27, 8.45], "volume_change_per_unit_strain": 1.5, "lowest_form": {"mean_distance_from_N_to_its_4_nearest_Al_Å": [1.86, 1.868, 1.876, 1.884, 1.892], "mean_distance_from_an_empty_site_of_O_to_its_neighbours_Å": [1.682, 1.702, 1.724, 1.748, 1.773]}, "saddle": {"mean_distance_from_N_to_its_3_nearest_Al_Å": [1.845, 1.827, 1.817, 1.812, 1.81], "mean_distance_from_an_empty_site_of_O_to_its_neighbours_less_any_that_has_left_its_site_Å": [1.855, 1.87, 1.887, 1.905, 1.925]}, "barrier_eV": [4.483, 4.511, 4.489, 4.433, 4.347]}, "uniaxial_stress_along_[1 0 0]": {"strain_%": [-1.0, 0.0, 1.0], "stress_GPa": [-2.09, 0.0, 2.14], "volume_change_per_unit_strain": 0.45, "lowest_form": {"mean_distance_from_N_to_its_4_nearest_Al_Å": [1.873, 1.876, 1.878], "mean_distance_from_an_empty_site_of_O_to_its_neighbours_Å": [1.709, 1.724, 1.74]}, "saddle": {"mean_distance_from_N_to_its_3_nearest_Al_Å": [1.825, 1.817, 1.811], "mean_distance_from_an_empty_site_of_O_to_its_neighbours_less_any_that_has_left_its_site_Å": [1.881, 1.887, 1.893]}, "barrier_eV": [4.428, 4.489, 4.545]}}, "run_times": ["r²SCAN relaxation and search for lower states of the perfect supercell, in the DFT code (190 atoms): 121 s on 8 vCPUs (AMD EPYC).", "r²SCAN relaxation and search for lower states, in the DFT code (189 atoms): 158 s on 8 vCPUs (AMD EPYC 9755).", "r²SCAN relaxations and searches for lower states under strain of the perfect supercell, in the DFT code, 3 runs (190 atoms): 175 to 450 s each on 8 vCPUs (AMD EPYC).", "r²SCAN relaxations and searches for lower states under strain, in the DFT code (189 atoms): 2,630 s on 8 vCPUs (Intel Xeon).", "r²SCAN saddle search and search for lower states, in the DFT code (189 atoms): 2,676 s on 8 vCPUs (AMD EPYC).", "r²SCAN saddle searches and searches for lower states under strain, in the DFT code (189 atoms): 3,759 s on 8 vCPUs (AMD EPYC 9755).", "HSE06 relaxation and search for lower states of the perfect supercell, in the DFT code (190 atoms): 25 s on one H200.", "HSE06 relaxation and search for lower states, in the DFT code (189 atoms): 25 s on one H100.", "HSE06 saddle search and search for lower states, in the DFT code (189 atoms): 41 s on one H100.", "PBEsol relaxation and search for lower states of the perfect supercell, in the DFT code (190 atoms): 55 s on 8 vCPUs (AMD EPYC).", "PBEsol relaxation and search for lower states, in the DFT code (189 atoms): 84 s on 8 vCPUs (AMD EPYC 9755).", "PBEsol saddle search and search for lower states, in the DFT code (189 atoms): 1,227 s on 8 vCPUs (AMD EPYC 9755).", "DD-r²SCAN relaxation and search for lower states of the perfect supercell, in the DFT code (190 atoms): 34 s on one H200.", "DD-r²SCAN relaxation and search for lower states, in the DFT code (189 atoms): 35 s on one H100.", "DD-r²SCAN saddle search and search for lower states, in the DFT code (189 atoms): 99 s on one H100."]}